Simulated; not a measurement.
{"formula": "CaLaTiO4", "space_group": "Aem2", "property": "band gap", "method": {"name": "HSE06, without phonons or spin–orbit coupling", "program": "dft", "known_error": "In our tests on seven magnetic oxides of Ti or V, HSE06's gap was 0.9 to 2.2 eV wider than the measured one."}, "notes": ["Whether the gap is direct is judged in the zone of the magnetic cell, which is twice as large as the crystal's primitive cell and folds its bands.", "HSE06 can hold up moments and open a false gap in a compound that is really a metal, as many with one d electron or a mixed valence are.", "The remaining notes are on the crystal's structure and ground state.", "r²SCAN+U can choose the wrong magnetic order, or give one to a crystal that really has none.", "A U can give moments to a compound with one d electron that really has none, as it does the metal SrVO₃, and VO₂, whose ions really pair.", "With a U, an order of the d orbitals can distort a crystal far more than it really does."], "caution": "The crystal's structure or ground state is in some doubt; see the notes after the results.", "values": {"band_gap_eV": 1.73, "gap_type": "indirect", "least_direct_gap_eV": 1.93, "sizes_of_the_largest_moments_within_atomic_spheres_μB": {"Ti": 0.64}}, "structure": {"cell": {"a": 5.577, "b": 5.606, "c": 12.089}, "sites": [["Ca", "4c", 0.2267, 0.25, 0], ["La", "4c", 0.2657, 0.25, 0.2859], ["Ti", "4c", 0.2523, 0.25, 0.6361], ["O", "4a", 0, 0, 0.1609], ["O", "4b", 0.5, 0, 0.1214], ["O", "4c", 0.1869, 0.25, 0.4692], ["O", "4c", 0.3046, 0.25, 0.8144]], "relaxed_in": "r²SCAN+U (U = 1.4 eV on Ti)", "starting_structure": "a calculated one from the Alexandria database"}, "ground_state": {"method": "r²SCAN+U", "program": "dft", "energy_above_hull_meV_per_atom": 77, "band_gap_eV": 0.9, "magnetic_order": "antiferromagnetic"}, "notes_on_the_results": {"notes": ["The remaining notes are on the crystal's structure and ground state.", "The crystal's relaxation began in space group I4mm with 7 atoms in the primitive cell, and didn't keep that symmetry.", "The pattern of the opposed spins is in doubt, since the order that was lowest in rougher runs seems to lack a change of structure by which the ground state gained.", "Against the structure on which the magnetic orders were first compared, the lowest one's relaxation strains the crystal by up to 2.9% and shifts atoms by up to 0.34 Å."]}, "run_times": {"this_property": ["HSE06 single point with band energies (28 atoms, 24 k-points, bands at 4 k-points, spin-polarised): 86 s on 16 vCPUs (AMD EPYC)."]}}